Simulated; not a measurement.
{"formula": "ThSc2", "space_group": "R-3m", "property": "optical response and colour of a metal", "method": {"name": "r²SCAN", "program": "dft", "known_error": "In our tests on 21 metals, its reflectance near 633 nm missed the measured one by 4 percentage points in the median, but by 19 to 28 in copper, TiN and AuAl₂, and in an earlier test by 38 in VN."}, "notes": ["The spectrum is that of independent particles, without local fields or spin–orbit coupling. The free electrons' damping isn't calculated, but taken as 0.1 eV. The transitions between bands are smeared by 0.1 eV, and their lifetimes, which would smooth peaks and dips, are left out.", "A reflectance is a flat surface's at normal incidence, and the colour is that of its mirror reflection in daylight. They and ε are means over polarisations. The film is free-standing and has that mean ε, and the sunlight is AM1.5G. The sphere is far smaller than the wavelength, and a value for a range is a mean over photon energy. The dip is the lowest clear local minimum from 390 to 750 nm, and its place is only rough.", "The lowest plasmon is taken as the first energy at which ε₁ rises through zero with an ε₂ under 2, or under 5 if that zero is sharp. The strongest peak of energy loss can lie far higher. Over 8 eV ε₁ often grazes zero, so the plasmon can be many eV wide, and another zero could have counted. Its energy hasn't been tested against measurement."], "values": {"unscreened_plasma_energy_of_free_electrons_eV": 4.43, "least_unscreened_plasma_energy_over_polarisations_eV": 3.6, "polarisation_of_plasmon_and_onset": "across c", "lowest_plasmon_eV": 13.12, "interband_onset_eV": null, "reflectance_percent": {"450 nm": 69, "550 nm": 69, "633 nm": 64, "650 nm": 63}, "permittivity_at_633_nm": {"ε1": -5.4, "ε2": 31}, "dip_in_reflectance": {"wavelength_nm": 660, "reflectance_percent": 63}, "interband_ε2": {"0.5 eV": 88, "0.75 eV": 54, "1 eV": 46, "1.25 eV": 38, "1.5 eV": 30, "2 eV": 31, "3 eV": 13, "5 eV": 4.7}, "plasmonic_quality_−ε1/ε2_at_633_nm": 0.18, "colour_CIELAB": {"L*": 86, "a*": -4, "b*": 0, "C*": 4}, "sunlight_absorbed_by_an_opaque_piece_percent": 31, "daylight_through_a_10_nm_film_percent": 14, "width_of_hyperbolic_range_eV": 0.0, "absorption_of_a_small_sphere_in_water_um2_per_um3": {"400 to 700 nm": 12, "700 to 1350 nm": 4.0}, "mean_interband_ε2_from_800_to_2500_nm": 47}, "structure": {"cell": {"a": 3.44, "c": 23.791}, "sites": [["Th", "3a", 0, 0, 0], ["Sc", "6c", 0, 0, 0.2207]], "relaxed_in": "r²SCAN", "starting_structure": "a calculated one, made by putting other elements into a structure from the Materials Project or the Crystallography Open Database and relaxing it with the learned potential PET-OMat"}, "ground_state": {"method": "r²SCAN", "program": "dft", "energy_above_hull_meV_per_atom": 31, "magnetic_order": "none"}, "notes_on_the_results": {"notes": ["The free electrons' plasma energy is 4.43 eV (4.8 across c and 3.6 along c). The plasmon is given for light polarised across c, where the crystal conducts best. With the transitions between bands, the lowest plasmon lies at 13.12 eV, where that polarisation's ε₁ rises through zero and ε₂, with the free electrons' part, is 0.35.", "For light polarised across c, the ε₂ of the transitions between bands is already over 1 at 0.3 eV, the lowest energy that is looked at, so no onset is given. A clear window, in which it stays under 1 just above the plasmon, is looked for only where the plasmon lies under 5 eV.", "At 633 nm, depending on the polarisation, it reflects 65% across c and 61% along c, a contrast of 4 points.", "The absorption of a small sphere of it in water has no strong, clear peak between 0.5 and 5 eV, but rises to 107 μm² per μm³ by 5 eV. The sphere's plasmon needs ε₁ near −3.5 and a small ε₂.", "From 0.80 eV to 1.22 eV, ε₁ is negative for one polarisation and positive for another. But to count as hyperbolic it has to be larger in size than ε₂ in both, and no such range is 0.05 eV wide. Within that stretch it comes nearest at 1.00 eV, where ε is −23 + 47i across c and 6.0 + 50i along c."]}, "run_times": {"this_property": ["r²SCAN single point with independent-particle optics (3 atoms, 784 k-points, 63 bands, k·p interpolation between the k-points): 19 s on 4 vCPUs (AMD EPYC)."]}}